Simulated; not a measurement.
{"formula": "NaCdSb", "space_group": "Pnma", "property": "effective masses", "method": {"name": "r²SCAN+rVV10 without spin–orbit coupling or phonons, as the bare bands' conductivity masses, averaged over each edge's carriers at 300 K", "program": "The DFT code and BoltzTraP2 26.3.1", "known_error": "In our tests against HSE06 with spin–orbit coupling, r²SCAN's mean masses were 8% off for the electrons of 12 semiconductors and 13% off for the holes of nine, which were mostly too light."}, "notes": ["A carrier's mass is the harmonic mean over directions.", "The distance to the next band is the least at one k-point, among the states within 0.1 eV of the edge.", "Spin–orbit coupling on its heavy atoms can change the masses markedly.", "The remaining notes are on the crystal's structure and ground state.", "A real form can lie above another if it is made at high pressure or temperature. DFT can also misrank two forms, as r²SCAN puts rutile above anatase, and hcp Co above bcc.", "The ground state's two gaps alone don't show whether spin–orbit coupling has inverted the bands.", "With spin–orbit coupling a gap in r²SCAN+rVV10 is usually too narrow, unless the bands are inverted, so it needn't be nearer the real one than the gap without."], "caution": "The crystal's structure or ground state is in some doubt; see the notes after the results.", "values": {"electron_mass_mₑ": 0.15, "electron_masses_by_direction_mₑ": {"along b": 0.097, "along c": 0.11, "along a": 2.9}, "electron_density_of_states_mass_mₑ": 0.3, "effective_density_of_conduction_states_at_300_K_per_cm3": 4.2e+18, "conduction_bottom_at": "Γ", "distance_to_the_next_conduction_band_eV": 0.13, "hole_mass_mₑ": 0.48, "hole_masses_by_direction_mₑ": {"along a": 0.27, "along c": 0.73, "along b": 0.85}, "hole_density_of_states_mass_mₑ": 0.78, "effective_density_of_valence_states_at_300_K_per_cm3": 1.7e+19, "valence_top_at": "Γ", "distance_to_the_next_valence_band_eV": 0.0}, "structure": {"cell": {"a": 7.922, "b": 4.71, "c": 8.49}, "sites": [["Na", "4c", 0.0148, 0.25, 0.1806], ["Cd", "4c", 0.1495, 0.25, 0.5761], ["Sb", "4c", 0.2747, 0.25, 0.8943]], "relaxed_in": "r²SCAN+rVV10", "starting_structure": "a calculated one from the Materials Project"}, "ground_state": {"method": "r²SCAN+rVV10", "program": "dft", "energy_above_hull_meV_per_atom": 10, "magnetic_order": "none"}, "notes_on_the_results": {"notes": ["The remaining notes are on the crystal's structure and ground state.", "The crystal lies 10 meV per atom above another structure of this formula, one from our own calculations in space group P6_3mc.", "In r²SCAN+rVV10, a gap as narrow as this crystal's is often half the real one, or less."]}, "run_times": {"this_property": ["r²SCAN+rVV10 single point with band energies, 6 runs (12 atoms, 72 k-points): from 8 s (bands at 40 k-points) to 18 s (bands at 320 k-points) on 16 vCPUs (AMD EPYC), summing to 91 s.", "r²SCAN+rVV10 single point with band energies (12 atoms, 72 k-points, bands at 1 k-point): 13 s on 4 vCPUs (AMD EPYC).", "BoltzTraP2, band interpolation and Boltzmann transport (12 atoms, 5 bands, 687 irreducible k-points): 15 s on 4 vCPUs (AMD EPYC).", "Together these used 26 vCPU-minutes."]}}